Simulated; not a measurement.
{"formula": "Cs2AgAuCl6", "space_group": "I4/mmm", "property": "refractive index and optical absorption", "method": {"name": "r²SCAN+rVV10 by independent particles, moved to HSE06's gap, without excitons, local fields, phonons or spin–orbit coupling", "program": "dft", "known_error": "In our tests on 54 crystals with direct gaps over 1.2 eV, it missed the refractive index measured below the gap by 3% on average, while Abbe numbers were about a quarter too high, and absorption near the edge was often only half the measured."}, "notes": ["If p, d or f levels of Au form a band edge, spin–orbit coupling mixes them, which can shrink the spread between polarisations.", "Coordinates of k are in the reciprocal axes of the conventional cell.", "The remaining notes are on the crystal's structure and ground state.", "r²SCAN+rVV10 puts Cu's and Ag's filled d levels too high, so such a compound's gap is typically 1 to 2 eV too narrow, and can close."], "caution": "Some of these results are doubtful; see the notes after them.", "values": {"refractive_index_at_long_wavelengths": 2.69, "electronic_permittivity": 7.49, "refractive_index_at_589_nm": 1.63, "refractive_index_at_589_nm_by_polarisation": {"across c": 1.39, "along c": 2.1}, "birefringence_at_long_wavelengths": 1.072, "birefringence_at_589_nm": 0.709, "abbe_number": null, "onset_of_direct_absorption_at_1_per_μm_eV": 1.13, "onset_above_band_gap_eV": 0.1, "onset_of_direct_absorption_at_10_per_μm_eV": 1.24, "direct_absorption_at_589_nm_per_μm": 41, "efficiency_of_an_ideal_solar_cell_0.5_μm_thick_by_direct_absorption_percent": 29.2}, "structure": {"cell": {"a": 7.199, "c": 10.977}, "sites": [["Cs", "4d", 0, 0.5, 0.25], ["Ag", "2a", 0, 0, 0], ["Au", "2b", 0, 0, 0.5], ["Cl", "4e", 0, 0, 0.2188], ["Cl", "8h", 0.2698, 0.2698, 0]], "relaxed_in": "r²SCAN+rVV10", "starting_structure": "a measured one from the Crystallography Open Database"}, "ground_state": {"method": "r²SCAN+rVV10", "program": "dft", "energy_above_hull_meV_per_atom": 0, "magnetic_order": "none"}, "notes_on_the_results": {"notes": ["Every transition is moved up by 0.55 eV, which makes the least direct gap 1.13 eV, as in HSE06. The band gap in HSE06 is 1.02 eV, and without phonons nothing is absorbed between the two.", "The transition across r²SCAN+rVV10's least direct gap, at a point near k = (0.44, 0, 0), is allowed: its Kane energy 2|p|²/m is 1.83 eV, as a mean over polarisations (2.7 across c and 0.00 along c).", "Some polarisation reaches 1 per μm at 1.13 eV, and at 1.54 eV all of them do, a spread of 0.41 eV. By axis, it is first reached at 1.13 eV across c and 1.54 eV along c.", "Up to 8 eV, the mean ε₂, smoothed, has peaks of 9.5 at 1.9 eV, 4.0 at 2.7 eV and 2.5 at 5.9 eV.", "Light of 589 nm lies above the direct gap, so the index there is the real part of a complex one, which we haven't tested and which can change fast with the wavelength. The mean index doesn't rise from 656 nm to 486, where it is 2.65 and 2.03, so it has no Abbe number.", "The mean indices, the absorption, its onsets and the efficiency are from n and k averaged over the three principal polarisations, whose permittivities are the eigenvalues of the complex tensor. The electronic permittivity is the mean of those eigenvalues in the static limit, and so needn't be the mean index squared. At 589 nm the three polarisations have indices of 1.39, 1.39 and 2.10, and coefficients 4πk/λ of 61, 61 and 2.2 per μm. Where the polarisations differ much, a real film or powder can be far from their mean, depending on its grains' size and orientation. Strong transitions at lower photon energies push at least one polarisation's ε₁ near or below zero there. Local fields and those transitions' lifetimes would move and weaken that resonance, so the values at this wavelength are only rough.", "Sunlight (AM1.5G) offers 46.9 mA/cm² above the band gap of 1.02 eV, of which a film 500 nm thick on a mirror, with no reflection at its front, absorbs 43.4 by direct transitions. With only the radiative loss of a perfect absorber with that gap, a film's efficiency would be 29.2%.", "Spin–orbit coupling, which is left out, widens the least direct gap by 0.05 eV, and may move the onsets by as much.", "The onsets share the error of HSE06's gap. In our one test on a compound with trivalent Cu, Ag or Au, the mixed-valent AgO, HSE06's gap was a few tenths of an eV narrower than the measured one. But that measurement is probably of its wider, direct gap, so the test may show no error. HSE06 often overstates other metals' gaps between d levels.", "The remaining notes are on the crystal's structure and ground state.", "Its volume ends 5% smaller than in the measured structure from which it began, which is beyond the usual error.", "Learned potentials relaxed some other structures of this formula and put them higher, and DFT didn't calculate them, so one may still be lower."]}, "run_times": {"this_property": ["HSE06 single point with band energies (10 atoms, 75 k-points, bands at 4 k-points): 28 s on 16 vCPUs (AMD EPYC).", "r²SCAN+rVV10 single point with independent-particle optics, 2 runs (10 atoms, 5×5×5 k-mesh): 25 s (1 k-point for the optics, 17 empty bands) and 2.3 min (51 empty bands) on 4 vCPUs (AMD EPYC).", "Together these used 18 vCPU-minutes."]}}